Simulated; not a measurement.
{"formula": "C11H9N5O", "space_group": "P2_1", "property": "effective masses", "method": {"name": "r²SCAN+rVV10 without spin–orbit coupling or phonons, as the bare bands' conductivity masses, averaged over each edge's carriers at 300 K", "program": "The DFT code and BoltzTraP2 26.3.1", "known_error": "We have no test on crystals of molecules or on bands as narrow as its electrons', whose masses depend strongly on the functional, and whose real carriers often hop as small polarons."}, "notes": ["A carrier's mass is the harmonic mean over directions.", "The distance to the next band is the least at one k-point, among the states within 0.1 eV of the edge.", "Values are capped at 50 mₑ. A heavier mass is only rough, and the interpolation's noise can make it far too light.", "Coordinates of k are in the reciprocal axes of the conventional cell.", "The remaining notes are on the crystal's structure and ground state.", "In a crystal of molecules, the gap in r²SCAN+rVV10 was typically 35 to 45% narrower than by G₀W₀ in our tests."], "structure": {"cell": {"a": 4.536, "b": 18.924, "c": 5.8, "beta": 101.52}, "sites": [["C", "2a", 0.0479, 0, 0.343], ["C", "2a", 0.0551, 0.9612, 0.5483], ["C", "2a", 0.1395, 0.2018, 0.7764], ["C", "2a", 0.1161, 0.7317, 0.3657], ["C", "2a", 0.1389, 0.4044, 0.4552], ["C", "2a", 0.1188, 0.6575, 0.6606], ["C", "2a", 0.1892, 0.2431, 0.9833], ["C", "2a", 0.1556, 0.4798, 0.8587], ["C", "2a", 0.2467, 0.0637, 0.3445], ["C", "2a", 0.275, 0.1415, 0.6935], ["C", "2a", 0.3416, 0.4223, 0.8457], ["H", "2a", 0.133, 0.3723, 0.2988], ["H", "2a", 0.2113, 0.9755, 0.7086], ["H", "2a", 0.174, 0.509, 1.022], ["H", "2a", 0.2079, 0.6372, 0.8363], ["H", "2a", 0.2616, 0.0795, 0.1661], ["H", "2a", 0.3661, 0.2391, 0.1387], ["H", "2a", 0.3839, 0.82, 0.299], ["H", "2a", 0.4719, 0.053, 0.445], ["H", "2a", 0.5026, 0.4044, 0.9993], ["O", "2a", 0.4883, 0.1061, 0.7985], ["N", "2a", 0.0183, 0.7933, 0.0323], ["N", "2a", 0.1305, 0.1236, 0.4606], ["N", "2a", 0.203, 0.7856, 0.2452], ["N", "2a", 0.2527, 0.7104, 0.5833], ["N", "2a", 0.3359, 0.3854, 0.649]], "relaxed_in": "r²SCAN+rVV10", "starting_structure": "a measured one from the Crystallography Open Database"}, "values": {"electron_mass_mₑ": 3.2, "electron_masses_by_direction_mₑ": {"along a": 1.7, "along b": 3.8, "normal to the ab plane": 10}, "electron_density_of_states_mass_mₑ": 3.6, "effective_density_of_conduction_states_at_300_K_per_cm3": 1.7e+20, "conduction_bottom_at": "zone-boundary point k = (0, 0, 0.5)", "distance_to_the_next_conduction_band_eV": 0.0, "hole_mass_mₑ": 2.8, "hole_masses_by_direction_mₑ": {"at 2° from c": 1.2, "at 2° from the normal to the bc plane": 4.0, "along b": "over 50"}, "hole_density_of_states_mass_mₑ": 4.1, "effective_density_of_valence_states_at_300_K_per_cm3": 2.1e+20, "valence_top_at": "zone-boundary point k = (0.5, 0, 0)", "distance_to_the_next_valence_band_eV": 0.0}, "ground_state": {"method": "r²SCAN+rVV10", "program": "dft", "energy_above_hull_meV_per_atom": 221, "magnetic_order": "none"}, "notes_on_the_results": {"notes": ["Holes, whose edge lies at the zone-boundary point k = (0.5, 0, 0): 1.25 mₑ at 2° from c, 3.98 at 2° from the normal to the bc plane and 95 along b, with a harmonic mean of 2.82. Their density-of-states mass, with all bands and valleys, is 4.14 mₑ. At the edge's own wavevector, the next band lies 0.01 eV lower. Among the states within 0.1 eV of the edge, that vertical distance falls to zero."]}, "run_times": {"this_property": ["r²SCAN+rVV10 single point with band energies, 5 runs (52 atoms, 20 k-points): from 29 s (bands at 47 k-points) to 1.8 min (bands at 225 k-points) on 16 vCPUs, summing to 5.0 min.", "BoltzTraP2, band interpolation and Boltzmann transport (52 atoms, 6 bands, 507 irreducible k-points): 5 s on 4 vCPUs (AMD EPYC).", "Together these used 80 vCPU-minutes."]}}